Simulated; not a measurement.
{"step": "AlHCl2* → AlCl2* + H*", "face": "Ni(111)", "about": "Part of a network of reactions for the thermal atomic layer deposition of Ni on itself. The slab was cut from the crystal at rev-vdW-DF2's lattice (a = 3.497 Å), and is 6.1 Å thick, with its lowest 50% of atoms held. It's a magnet in rev-vdW-DF2, with up to 0.7 μB on an atom, and the learned potentials that proposed its structures take no spin. In rev-vdW-DF2's tests of this slab with Cl, CO and an adatom, a finer k-mesh than the energies' moved an energy of adsorption by up to 0.01 eV (0.8%), a wider cell (where the site was the same) by 0.007 eV (0.4%), and more held layers by 0.01 eV (0.6%), where the percentages are of those energies' mean size. r²SCAN+rVV10 makes the clean slab a stronger magnet than rev-vdW-DF2 does (0.81 μB an atom against 0.65), and can stand apart on it: counted from CH₄ and H₂, it puts a C atom 0.48 eV higher, against at most 0.13 on the pure metals without spin.", "method": "Plane-wave PAW DFT in our DFT code. rev-vdW-DF2 made the structures and vibrations, from starts that learned potentials proposed, and r²SCAN+rVV10, optB88-vdW and RPBE are single points on those structures. optB88-vdW is close kin to rev-vdW-DF2, so their agreement shows little, and RPBE has no dispersion, so it binds large fragments too weakly. A star marks what is adsorbed. Each fragment is alone in its cell on a clean face, where a film that grows is crowded and rough. Energies are electronic, with no zero-point energy unless they say so. The slab is Ni64, with its lowest 32 atoms held, in a cell of 0.85 nm² by 22.5 Å, with a dipole correction. Its k-mesh is 2×2 shifted for structures and 3×3 shifted for energies, which are extrapolated from a Gaussian smearing of 0.2 eV. Each energy had a search for lower electronic states. rev-vdW-DF2's also tested for a magnet, and the other methods have spin only where it found one. Wavenumbers are with the slab held still, so by the reduced mass the stretch of a bond to one of its atoms is too low, by up to about half where that atom is much the lighter. Reactants and products are each at their lowest found, and apart, from runs that aren't among those timed here. Free molecules and solids were relaxed in rev-vdW-DF2 too, in cells and meshes of their own, and each method has one cutoff for them and the slab. Atoms count as bonded within 1.22 times the sum of their covalent radii plus 0.1 Å, and hollows of different stacking aren't told apart.", "search": "The learned potential PET-MAD began 18 scans and 40 guesses with the bonds half made, and refined the lowest, which it also tried at 24 other places. Another learned potential climbed from 32 copies of the lowest tops. DFT tried 3 of the lowest paths, and a lower one may exist. Moves between sites and conformers are taken to be faster than the step. One calculator jumped between all these structures, which is the likely cause of any warning on its trajectory's energy.", "known_errors": ["Against 15 barriers of small molecules on Ru, Rh, Ir and NiAl, derived from measurements (three are those of functionals that match molecular beams, one of them RPBE), the mean absolute error was 0.41 eV (46% of the mean size) in rev-vdW-DF2, 0.50 (55%) in r²SCAN+rVV10, 0.35 (39%) in optB88-vdW and 0.16 (18%) in RPBE. On average rev-vdW-DF2 put the 7 from the gas 0.56 eV (77%) too low, the 5 splittings on the surface 0.29 eV (31%) too low and the 3 recombinations 0.28 eV (22%) too high. In rev-vdW-DF2, 29 differences between them of over 0.2 eV (0.87 on average) were 58% off, and 86% had the right sign. So rev-vdW-DF2 missed our pass mark (0.2 eV and 25%, with differences under 50% off and 85% right in sign). RPBE met it. Trends between faces are barely tested. No measured case had a halogen, a precursor or a large ligand, or was on Mo or a silicide.", "In all 26 whole reactions that were checked against tabulated enthalpies (of metal halides, carbonyls and RuO₄), all four methods put the way from the gaseous precursor to the film too far uphill, by a mean 1.6 to 1.9 eV a molecule (47% to 57% of the mean size). Their spread doesn't show this error, and how it's shared among the steps is unknown.", "A random 162 steps were searched again on PET-MAD alone, about three times as hard and from another seed. In rev-vdW-DF2 its top was over 0.1 eV lower (about 14% of a typical barrier) in 24, and that much higher in 11. Only 10 of the lower ones were converged saddles that lead to the products, and those were at most 0.5 eV lower.", "As a test of the program alone, VASP made r²SCAN+rVV10 single points on the same structures for 1099 steps of smaller fragments without spin. Its barriers differed from our DFT code's by a mean 0.004 eV (0.6% of their mean size), and by at most 0.03."], "outcome": "The top is a saddle that was converged on DFT's forces, with a negative curvature along its mode. DFT relaxations from its two sides gave the structures before and after it. Those could stop at 0.05 eV/Å, so either may be a shelf and no true minimum. The saddle's mode hardly changes the reacting Al–H distance, so it's mainly another motion, such as a turn, a slide or an approach to the slab.", "top_above_the_reactants_eV": {"rev-vdW-DF2": 0.17, "r²SCAN+rVV10": 0.16, "optB88-vdW": 0.17, "RPBE": 0.15, "range": "0.02 eV, 12% of their mean size (0.01 eV without RPBE)"}, "top_above_the_free_molecule_eV": {"rev-vdW-DF2": -1.56, "r²SCAN+rVV10": -1.97, "optB88-vdW": -1.56, "RPBE": -0.51, "range": "1.46 eV, 104% of their mean size (0.41 eV without RPBE)", "signs": "agree"}, "reaction_energy_eV": {"rev-vdW-DF2": -0.83, "r²SCAN+rVV10": -0.7, "optB88-vdW": -0.78, "RPBE": -0.99, "range": "0.29 eV, 35% of their mean size (0.13 eV without RPBE)", "signs": "agree"}, "rates": {"about": "By transition-state theory, at kT/h over the highest in free energy of the top and the two sides, with no tunnelling, diffusion or count of equivalent paths. Where two fragments meet, a constant is per site, and is to be multiplied by both coverages. The adsorbate's atoms vibrate harmonically on a rigid slab, with imaginary modes and those under 50 cm⁻¹ raised to that, which understates the entropy of what is loosely bound.", "°C": [200, 300, 400], "forward": {"rev-vdW-DF2_zero_point_change_to_the_top_eV": -0.03, "rev-vdW-DF2_prefactor_over_the_top_at_300_°C_per_s": "6.6e+12", "log10_rate_constant_per_s": {"rev-vdW-DF2": [11.3, 11.6, 11.8], "r²SCAN+rVV10": [11.3, 11.6, 11.8], "optB88-vdW": [11.3, 11.6, 11.8], "RPBE": [11.5, 11.7, 11.9], "range": [0.2, 0.1, 0.1], "range_without_RPBE": [0.0, 0.0, 0.0]}}, "backward": {"rev-vdW-DF2_zero_point_change_to_the_top_eV": -0.03, "rev-vdW-DF2_prefactor_over_the_top_at_300_°C_per_s": "7.1e+12", "log10_rate_constant_per_s": {"rev-vdW-DF2": [2.5, 4.3, 5.7], "r²SCAN+rVV10": [4.0, 5.6, 6.7], "optB88-vdW": [3.1, 4.8, 6.1], "RPBE": [1.0, 3.1, 4.6], "range": [3.0, 2.5, 2.1], "range_without_RPBE": [1.5, 1.3, 1.0]}}, "from_the_gas": {"about": "Of an ideal gas that is trapped at every collision, and then either leaves or takes this step, on 15 sites a nm².", "collisions_per_site_and_s_at_10_Pa": [8100.0, 7400.0, 6800.0], "log10_chance_per_collision": {"rev-vdW-DF2": [0.0, 0.0, 0.0], "r²SCAN+rVV10": [0.0, 0.0, 0.0], "optB88-vdW": [0.0, 0.0, 0.0], "RPBE": [0.0, -0.1, -0.3], "range": [0.0, 0.1, 0.3], "range_without_RPBE": [0.0, 0.0, 0.0]}}}, "in_rev-vdW-DF2": {"apart": {"AlHCl2*": "Al to 3 Ni; Cl to 1 Ni (×2)", "AlCl2*": "Al to 4 Ni; Cl to 1 Ni", "H*": "H to 3 Ni"}, "along_the_path": {"before": {"eV_against_the_top_on_the_structures_mesh": -0.16, "parting_Al1–H4_Å": 1.58, "bonded": "Al to 3 Ni; Cl to 1 Ni (×2)"}, "top": {"eV_against_the_top_on_the_structures_mesh": 0.0, "parting_Al1–H4_Å": 1.61, "bonded": "Al to 3 Ni; Cl to 1 Ni (×2)"}, "after": {"eV_against_the_top_on_the_structures_mesh": -0.98, "parting_Al1–H4_Å": 2.86, "bonded": "Al to 3 Ni; Cl to 1 Ni; H to 3 Ni"}}, "at_the_top": {"bonds_to_the_slab_Å": {"Al1–Ni(s)": [2.4, 2.51, 2.52], "Cl2–Ni(s)": [2.5], "Cl3–Ni(s)": [2.5]}, "own_bonds_Å": {"Al1–Cl2": 2.2, "Al1–Cl3": 2.2, "Al1–H4": 1.61}, "bader_charge_e": 0.12, "bader_charges_e": {"Al1": 2.17, "Cl2": -0.71, "Cl3": -0.71, "H4": -0.63}, "work_function_eV": {"clean": 5.33, "with_it": 5.23}, "d_band_centre_of_the_bonded_atoms_when_clean_eV": -1.46, "moment_of_the_cell_μB": {"clean": 41.45, "with_it": 41.0}, "largest_move_of_a_slab_atom_Å": 0.11, "wavenumbers_cm-1": "349i 44 65 68 75 118 141 312 384 432 505 1774", "structure_Å": "Al1 0.00 0.00 2.06; Cl2 -1.79 1.19 2.53; Cl3 1.80 1.17 2.53; H4 -0.01 -1.56 2.44; Ni(s) 0.00 -1.28 0.03; Ni(s) -1.27 0.92 0.09; Ni(s) 1.27 0.92 0.10"}}, "notes": ["No barrier was sought between the gas and its adsorbed state."], "run_times": ["a search for a fragment's poses with the learned potential PET-MAD (68 atoms): 464 s on 16 vCPUs (AMD EPYC).", "a search for a step's saddles with the learned potential PET-MAD (68 atoms): 909 s on 16 vCPUs (Intel Xeon).", "rev-vdW-DF2 search for a saddle and its ends in our DFT code, with the learned potential PET-MAD choosing the steps, 2 runs (68 atoms): 701 to 1,026 s each on 16 vCPUs (AMD EPYC, Intel Xeon).", "rev-vdW-DF2 relaxation of a slab in our DFT code (64 atoms): 78 s on 16 vCPUs (AMD EPYC).", "rev-vdW-DF2 single point on a slab in our DFT code, with a search for lower electronic states, 3 runs (64 to 68 atoms): 145 to 225 s each on 16 vCPUs (AMD EPYC, Intel Xeon).", "r²SCAN+rVV10 single point on a slab in our DFT code, with a search for lower electronic states, 2 runs (64 to 68 atoms): 452 to 550 s each on 16 vCPUs (AMD EPYC, Intel Xeon).", "optB88-vdW single point on a slab in our DFT code, with a search for lower electronic states, 2 runs (64 to 68 atoms): 158 to 271 s each on 16 vCPUs (AMD EPYC).", "RPBE single point on a slab in our DFT code, with a search for lower electronic states, 2 runs (64 to 68 atoms): 249 to 316 s each on 16 vCPUs (Intel Xeon).", "searches for saddles and their ends with a learned potential, and not DFT (68 atoms): 19 s on one shared H100.", "rev-vdW-DF2 force constants of an adsorbate by finite differences in our DFT code (68 atoms): 795 s on 16 vCPUs (AMD EPYC)."]}